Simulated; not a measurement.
{"series": "Ions by the loss of X from GaX3, in the gas", "what_changes": "the ligand X", "about": "These values are gathered from the members' own records, and the series may have further members that aren't given here. A pair of members is compared in the methods that have both. The methods disagree on it if two put it in opposite orders, each by more than any stated margin, and it's otherwise too close to tell if one is within that margin. Signs are counted likewise. A percentage is null where the mean size is within the margin. Agreement between methods doesn't show that they're right.", "quantities": [{"quantity": "the threshold at 0 K of dissociative attachment, with the electron on what is lost, in eV", "methods_and_checks": ["A threshold is the least energy that an electron has to bring for the parts at rest, with no barrier or resonance calculated, and a negative one means that the step gives out energy. Single points in PySCF, in a triple-zeta basis with diffuse functions (quadruple zeta for CCSD(T)), on ωB97X-D3(BJ) structures, with a shared spin–orbit shift and, unless the value is vertical, zero-point energy. A member may never have been made. Each ion has the lowest form that any start reached. Other isomers weren't searched for, and may lie lower. Thresholds of attachment aren't checked against measurements."], "members": [{"member": "e⁻ + GaCp3 → GaCp2 + Cp⁻ (X = Cp)", "ωB97M-V": 0.74, "PBE0-D3(BJ)": 0.76, "r²SCAN-D4": 0.71, "B2GP-PLYP-D3(BJ)": 0.88}, {"member": "e⁻ + Ga(allyl)3 → Ga(allyl)2 + allyl⁻ (X = allyl, allyl)", "ωB97M-V": 1.96, "PBE0-D3(BJ)": 1.89, "r²SCAN-D4": 1.78, "B2GP-PLYP-D3(BJ)": 2.01}, {"member": "e⁻ + GaH3 → GaH2 + H⁻ (X = H)", "ωB97M-V": 2.64, "PBE0-D3(BJ)": 2.69, "r²SCAN-D4": 2.63, "B2GP-PLYP-D3(BJ)": 2.85, "CCSD(T)": 2.72}, {"member": "e⁻ + GaMe3 → GaMe2 + CH3⁻ (X = Me)", "ωB97M-V": 3.18, "PBE0-D3(BJ)": 3.2, "r²SCAN-D4": 3.11, "B2GP-PLYP-D3(BJ)": 3.22, "CCSD(T)": 3.21}, {"member": "e⁻ + GaEt3 → GaEt2 + C2H5⁻ (X = Et)", "ωB97M-V": 3.24, "PBE0-D3(BJ)": 3.24, "r²SCAN-D4": 3.15, "B2GP-PLYP-D3(BJ)": 3.3, "CCSD(T)": 3.28}, {"member": "e⁻ + Ga(iPr)3 → Ga(iPr)2 + iPr⁻ (X = iPr, isopropyl)", "ωB97M-V": 3.05, "PBE0-D3(BJ)": 3.01, "r²SCAN-D4": 2.88, "B2GP-PLYP-D3(BJ)": 3.1}, {"member": "e⁻ + Ga(tBu)3 → Ga(tBu)2 + tBu⁻ (X = tBu, tert-butyl)", "ωB97M-V": 2.7, "PBE0-D3(BJ)": 2.6, "r²SCAN-D4": 2.42, "B2GP-PLYP-D3(BJ)": 2.71}, {"member": "e⁻ + Ga(CF3)3 → Ga(CF3)2 + CF3⁻ (X = CF3, trifluoromethyl)", "ωB97M-V": 1.15, "PBE0-D3(BJ)": 1.27, "r²SCAN-D4": 1.19, "B2GP-PLYP-D3(BJ)": 1.25}, {"member": "e⁻ + Ga(vinyl)3 → Ga(vinyl)2 + C2H3⁻ (X = vinyl, vinyl)", "ωB97M-V": 2.95, "PBE0-D3(BJ)": 3.0, "r²SCAN-D4": 2.92, "B2GP-PLYP-D3(BJ)": 3.06, "CCSD(T)": 3.05}, {"member": "e⁻ + Ga(SiH3)3 → Ga(SiH3)2 + SiH3⁻ (X = SiH3, silyl)", "ωB97M-V": 1.39, "PBE0-D3(BJ)": 1.44, "r²SCAN-D4": 1.39, "B2GP-PLYP-D3(BJ)": 1.57, "CCSD(T)": 1.46}, {"member": "e⁻ + GaF3 → GaF2 + F⁻ (X = F)", "ωB97M-V": 1.74, "PBE0-D3(BJ)": 1.73, "r²SCAN-D4": 1.75, "B2GP-PLYP-D3(BJ)": 1.78, "CCSD(T)": 1.91}, {"member": "e⁻ + GaBr3 → GaBr2 + Br⁻ (X = Br)", "ωB97M-V": 0.16, "PBE0-D3(BJ)": 0.18, "r²SCAN-D4": 0.14, "B2GP-PLYP-D3(BJ)": 0.25, "CCSD(T)": 0.25}, {"member": "e⁻ + GaI3 → GaI2 + I⁻ (X = I)", "ωB97M-V": -0.25, "PBE0-D3(BJ)": -0.2, "r²SCAN-D4": -0.27, "B2GP-PLYP-D3(BJ)": -0.1, "CCSD(T)": -0.17}, {"member": "e⁻ + Ga(NCO)3 → Ga(NCO)2 + NCO⁻ (X = NCO, isocyanato)", "ωB97M-V": 0.71, "PBE0-D3(BJ)": 0.72, "r²SCAN-D4": 0.66, "B2GP-PLYP-D3(BJ)": 0.76}, {"member": "e⁻ + Ga(NH2)3 → Ga(NH2)2 + NH2⁻ (X = NH2, amido)", "ωB97M-V": 3.15, "PBE0-D3(BJ)": 3.14, "r²SCAN-D4": 3.03, "B2GP-PLYP-D3(BJ)": 3.17, "CCSD(T)": 3.16}, {"member": "e⁻ + Ga(NHMe)3 → Ga(NHMe)2 + NHMe⁻ (X = NHMe, methylamido)", "ωB97M-V": 3.1, "PBE0-D3(BJ)": 3.06, "r²SCAN-D4": 2.93, "B2GP-PLYP-D3(BJ)": 3.15, "CCSD(T)": 3.16}, {"member": "e⁻ + Ga(NMe2)3 → Ga(NMe2)2 + NMe2⁻ (X = NMe2, dimethylamido)", "ωB97M-V": 2.71, "PBE0-D3(BJ)": 2.6, "r²SCAN-D4": 2.44, "B2GP-PLYP-D3(BJ)": 2.75}, {"member": "e⁻ + Ga(NEtMe)3 → Ga(NEtMe)2 + NEtMe⁻ (X = NEtMe, ethylmethylamido)", "ωB97M-V": 2.58, "PBE0-D3(BJ)": 2.47, "r²SCAN-D4": 2.3, "B2GP-PLYP-D3(BJ)": 2.62}, {"member": "e⁻ + Ga(NEt2)3 → Ga(NEt2)2 + NEt2⁻ (X = NEt2, diethylamido)", "ωB97M-V": 2.52, "PBE0-D3(BJ)": 2.4, "r²SCAN-D4": 2.21, "B2GP-PLYP-D3(BJ)": 2.56}, {"member": "e⁻ + Ga(OH)3 → Ga(OH)2 + OH⁻ (X = OH, hydroxo)", "ωB97M-V": 2.59, "PBE0-D3(BJ)": 2.59, "r²SCAN-D4": 2.52, "B2GP-PLYP-D3(BJ)": 2.61, "CCSD(T)": 2.68}, {"member": "e⁻ + Ga(OMe)3 → Ga(OMe)2 + OCH3⁻ (X = OMe, methoxo)", "ωB97M-V": 2.18, "PBE0-D3(BJ)": 2.08, "r²SCAN-D4": 2.01, "B2GP-PLYP-D3(BJ)": 2.26, "CCSD(T)": 2.35}, {"member": "e⁻ + Ga(OEt)3 → Ga(OEt)2 + OEt⁻ (X = OEt, ethoxo)", "ωB97M-V": 2.15, "PBE0-D3(BJ)": 2.03, "r²SCAN-D4": 1.95, "B2GP-PLYP-D3(BJ)": 2.22}, {"member": "e⁻ + Ga(SH)3 → Ga(SH)2 + SH⁻ (X = SH, sulfanyl)", "ωB97M-V": 1.18, "PBE0-D3(BJ)": 1.21, "r²SCAN-D4": 1.15, "B2GP-PLYP-D3(BJ)": 1.26, "CCSD(T)": 1.24}, {"member": "e⁻ + Ga(SMe)3 → Ga(SMe)2 + SMe⁻ (X = SMe, methanethiolato)", "ωB97M-V": 1.54, "PBE0-D3(BJ)": 1.58, "r²SCAN-D4": 1.53, "B2GP-PLYP-D3(BJ)": 1.63, "CCSD(T)": 1.61}, {"member": "e⁻ + Ga(O2CH)3 → Ga(O2CH)2 + O2CH⁻ (X = O2CH, formato)", "ωB97M-V": 1.14, "PBE0-D3(BJ)": 1.03, "r²SCAN-D4": 1.08, "B2GP-PLYP-D3(BJ)": 1.17}, {"member": "e⁻ + Ga(OAc)3 → Ga(OAc)2 + OAc⁻ (X = OAc, acetato)", "ωB97M-V": 1.43, "PBE0-D3(BJ)": 1.34, "r²SCAN-D4": 1.38, "B2GP-PLYP-D3(BJ)": 1.48}, {"member": "e⁻ + Ga(acac)3 → Ga(acac)2 + acac⁻ (X = acac, acetylacetonato)", "ωB97M-V": 1.55, "PBE0-D3(BJ)": 1.31, "r²SCAN-D4": 1.32, "B2GP-PLYP-D3(BJ)": 1.63}], "agreement": {"margin": 0.05, "all methods": {"on_each_member's_sign": {"agree": 27, "disagree": 0}, "on_each_pair's_order": {"agree": 325, "disagree": 6, "too_close_to_tell": 20}}, "PBE0-D3(BJ) against ωB97M-V": {"on_each_member's_sign": {"agree": 27, "disagree": 0}, "on_each_pair's_order": {"agree": 329, "disagree": 3, "too_close_to_tell": 19}, "mean_difference": -0.03, "mean_absolute_difference_as_percent_of_the_mean_size": 3.2, "mean_absolute_difference_in_changes_between_members_as_percent_of_their_mean_size": 7.9}, "r²SCAN-D4 against ωB97M-V": {"on_each_member's_sign": {"agree": 27, "disagree": 0}, "on_each_pair's_order": {"agree": 328, "disagree": 6, "too_close_to_tell": 17}, "mean_difference": -0.106, "mean_absolute_difference_as_percent_of_the_mean_size": 5.5, "mean_absolute_difference_in_changes_between_members_as_percent_of_their_mean_size": 10.5}, "B2GP-PLYP-D3(BJ) against ωB97M-V": {"on_each_member's_sign": {"agree": 27, "disagree": 0}, "on_each_pair's_order": {"agree": 334, "disagree": 2, "too_close_to_tell": 15}, "mean_difference": 0.073, "mean_absolute_difference_as_percent_of_the_mean_size": 3.7, "mean_absolute_difference_in_changes_between_members_as_percent_of_their_mean_size": 4.7}, "CCSD(T) against ωB97M-V": {"on_each_member's_sign": {"agree": 14, "disagree": 0}, "on_each_pair's_order": {"agree": 87, "disagree": 0, "too_close_to_tell": 4}, "mean_difference": 0.08, "mean_absolute_difference_as_percent_of_the_mean_size": 3.8, "mean_absolute_difference_in_changes_between_members_as_percent_of_their_mean_size": 3.8}}}, {"quantity": "the threshold at 0 K of dissociative ionisation, in eV", "methods_and_checks": ["A threshold is the least energy that an electron has to bring for the parts at rest, with no barrier or resonance calculated, and a negative one means that the step gives out energy. Single points in PySCF, in a triple-zeta basis with diffuse functions (quadruple zeta for CCSD(T)), on ωB97X-D3(BJ) structures, with a shared spin–orbit shift and, unless the value is vertical, zero-point energy. A member may never have been made. Each ion has the lowest form that any start reached. Other isomers weren't searched for, and may lie lower. The check that follows covers only the members that are marked as within it. On 16 measured thresholds of dissociative ionisation (of halomethanes, three hydrides and three carbonyls), ωB97M-V is off by a mean of 0.25 eV (2.1%), which passes the limit of 3% that was set beforehand, as do its trends."], "members": [{"member": "e⁻ + GaCp3 → GaCp2⁺ + Cp + 2 e⁻ (X = Cp)", "ωB97M-V": 8.21, "PBE0-D3(BJ)": 8.24, "r²SCAN-D4": 8.28, "B2GP-PLYP-D3(BJ)": 8.43}, {"member": "e⁻ + Ga(allyl)3 → Ga(allyl)2⁺ + allyl + 2 e⁻ (X = allyl, allyl)", "ωB97M-V": 8.35, "PBE0-D3(BJ)": 8.26, "r²SCAN-D4": 8.15, "B2GP-PLYP-D3(BJ)": 8.39}, {"member": "e⁻ + GaH3 → GaH2⁺ + H + 2 e⁻ (X = H)", "ωB97M-V": 10.36, "PBE0-D3(BJ)": 10.32, "r²SCAN-D4": 10.47, "B2GP-PLYP-D3(BJ)": 10.31, "CCSD(T)": 10.44}, {"member": "e⁻ + GaMe3 → GaMe2⁺ + CH3 + 2 e⁻ (X = Me)", "ωB97M-V": 9.12, "PBE0-D3(BJ)": 9.04, "r²SCAN-D4": 8.98, "B2GP-PLYP-D3(BJ)": 9.05, "CCSD(T)": 9.22}, {"member": "e⁻ + GaEt3 → GaEt2⁺ + C2H5 + 2 e⁻ (X = Et)", "ωB97M-V": 8.75, "PBE0-D3(BJ)": 8.61, "r²SCAN-D4": 8.56, "B2GP-PLYP-D3(BJ)": 8.68, "CCSD(T)": 8.88}, {"member": "e⁻ + Ga(iPr)3 → Ga(iPr)2⁺ + iPr + 2 e⁻ (X = iPr, isopropyl)", "ωB97M-V": 8.41, "PBE0-D3(BJ)": 8.23, "r²SCAN-D4": 8.17, "B2GP-PLYP-D3(BJ)": 8.37}, {"member": "e⁻ + Ga(tBu)3 → Ga(tBu)2⁺ + tBu + 2 e⁻ (X = tBu, tert-butyl)", "ωB97M-V": 8.12, "PBE0-D3(BJ)": 7.87, "r²SCAN-D4": 7.79, "B2GP-PLYP-D3(BJ)": 8.08}, {"member": "e⁻ + Ga(CF3)3 → Ga(CF3)2⁺ + CF3 + 2 e⁻ (X = CF3, trifluoromethyl)", "ωB97M-V": 10.96, "PBE0-D3(BJ)": 10.64, "r²SCAN-D4": 10.63, "B2GP-PLYP-D3(BJ)": 10.87}, {"member": "e⁻ + Ga(vinyl)3 → Ga(vinyl)2⁺ + C2H3 + 2 e⁻ (X = vinyl, vinyl)", "ωB97M-V": 9.64, "PBE0-D3(BJ)": 9.53, "r²SCAN-D4": 9.48, "B2GP-PLYP-D3(BJ)": 9.64, "CCSD(T)": 9.8}, {"member": "e⁻ + Ga(SiH3)3 → Ga(SiH3)2⁺ + SiH3 + 2 e⁻ (X = SiH3, silyl)", "ωB97M-V": 9.0, "PBE0-D3(BJ)": 9.0, "r²SCAN-D4": 9.02, "B2GP-PLYP-D3(BJ)": 8.95, "CCSD(T)": 9.06}, {"member": "e⁻ + GaF3 → GaF2⁺ + F + 2 e⁻ (X = F)", "ωB97M-V": 14.33, "PBE0-D3(BJ)": 14.25, "r²SCAN-D4": 14.42, "B2GP-PLYP-D3(BJ)": 14.37, "CCSD(T)": 14.48}, {"member": "e⁻ + GaBr3 → GaBr2⁺ + Br + 2 e⁻ (X = Br)", "ωB97M-V": 11.22, "PBE0-D3(BJ)": 11.3, "r²SCAN-D4": 11.41, "B2GP-PLYP-D3(BJ)": 11.26, "CCSD(T)": 11.31}, {"member": "e⁻ + GaI3 → GaI2⁺ + I + 2 e⁻ (X = I)", "ωB97M-V": 10.1, "PBE0-D3(BJ)": 10.2, "r²SCAN-D4": 10.23, "B2GP-PLYP-D3(BJ)": 10.13, "CCSD(T)": 10.1}, {"member": "e⁻ + Ga(NCO)3 → Ga(NCO)2⁺ + NCO + 2 e⁻ (X = NCO, isocyanato)", "ωB97M-V": 12.18, "PBE0-D3(BJ)": 12.18, "r²SCAN-D4": 12.18, "B2GP-PLYP-D3(BJ)": 12.34}, {"member": "e⁻ + Ga(NH2)3 → Ga(NH2)2⁺ + NH2 + 2 e⁻ (X = NH2, amido)", "ωB97M-V": 10.4, "PBE0-D3(BJ)": 10.3, "r²SCAN-D4": 10.31, "B2GP-PLYP-D3(BJ)": 10.4, "CCSD(T)": 10.53}, {"member": "e⁻ + Ga(NHMe)3 → Ga(NHMe)2⁺ + NHMe + 2 e⁻ (X = NHMe, methylamido)", "ωB97M-V": 9.81, "PBE0-D3(BJ)": 9.68, "r²SCAN-D4": 9.65, "B2GP-PLYP-D3(BJ)": 9.8, "CCSD(T)": 9.94}, {"member": "e⁻ + Ga(NMe2)3 → Ga(NMe2)2⁺ + NMe2 + 2 e⁻ (X = NMe2, dimethylamido)", "ωB97M-V": 9.37, "PBE0-D3(BJ)": 9.23, "r²SCAN-D4": 9.17, "B2GP-PLYP-D3(BJ)": 9.35}, {"member": "e⁻ + Ga(NEtMe)3 → Ga(NEtMe)2⁺ + NEtMe + 2 e⁻ (X = NEtMe, ethylmethylamido)", "ωB97M-V": 8.94, "PBE0-D3(BJ)": 8.78, "r²SCAN-D4": 8.69, "B2GP-PLYP-D3(BJ)": 8.96}, {"member": "e⁻ + Ga(NEt2)3 → Ga(NEt2)2⁺ + NEt2 + 2 e⁻ (X = NEt2, diethylamido)", "ωB97M-V": 8.76, "PBE0-D3(BJ)": 8.57, "r²SCAN-D4": 8.49, "B2GP-PLYP-D3(BJ)": 8.79}, {"member": "e⁻ + Ga(OH)3 → Ga(OH)2⁺ + OH + 2 e⁻ (X = OH, hydroxo)", "ωB97M-V": 12.06, "PBE0-D3(BJ)": 11.97, "r²SCAN-D4": 12.05, "B2GP-PLYP-D3(BJ)": 12.09, "CCSD(T)": 12.22}, {"member": "e⁻ + Ga(OMe)3 → Ga(OMe)2⁺ + OCH3 + 2 e⁻ (X = OMe, methoxo)", "ωB97M-V": 11.04, "PBE0-D3(BJ)": 10.89, "r²SCAN-D4": 10.92, "B2GP-PLYP-D3(BJ)": 11.06, "CCSD(T)": 11.24}, {"member": "e⁻ + Ga(OEt)3 → Ga(OEt)2⁺ + OEt + 2 e⁻ (X = OEt, ethoxo)", "note": "OEt keeps 1 imaginary mode, of up to 64i cm⁻¹, which pushing the atoms that way didn't remove.", "ωB97M-V": 10.66, "PBE0-D3(BJ)": 10.48, "r²SCAN-D4": 10.46, "B2GP-PLYP-D3(BJ)": 10.8}, {"member": "e⁻ + Ga(SMe)3 → Ga(SMe)2⁺ + SMe + 2 e⁻ (X = SMe, methanethiolato)", "ωB97M-V": 10.04, "PBE0-D3(BJ)": 9.99, "r²SCAN-D4": 10.01, "B2GP-PLYP-D3(BJ)": 10.02, "CCSD(T)": 10.16}, {"member": "e⁻ + Ga(O2CH)3 → Ga(O2CH)2⁺ + O2CH + 2 e⁻ (X = O2CH, formato)", "ωB97M-V": 11.73, "PBE0-D3(BJ)": 11.5, "r²SCAN-D4": 11.53, "B2GP-PLYP-D3(BJ)": 11.87}, {"member": "e⁻ + Ga(OAc)3 → Ga(OAc)2⁺ + OAc + 2 e⁻ (X = OAc, acetato)", "ωB97M-V": 11.08, "PBE0-D3(BJ)": 10.78, "r²SCAN-D4": 10.77, "B2GP-PLYP-D3(BJ)": 11.05}, {"member": "e⁻ + Ga(acac)3 → Ga(acac)2⁺ + acac + 2 e⁻ (X = acac, acetylacetonato)", "ωB97M-V": 8.74, "PBE0-D3(BJ)": 8.57, "r²SCAN-D4": 8.75, "B2GP-PLYP-D3(BJ)": 8.88}], "agreement": {"margin": 0.05, "all methods": {"on_each_member's_sign": {"agree": 26, "disagree": 0}, "on_each_pair's_order": {"agree": 312, "disagree": 6, "too_close_to_tell": 7}}, "PBE0-D3(BJ) against ωB97M-V": {"on_each_member's_sign": {"agree": 26, "disagree": 0}, "on_each_pair's_order": {"agree": 316, "disagree": 0, "too_close_to_tell": 9}, "mean_difference": -0.114, "mean_absolute_difference_as_percent_of_the_mean_size": 1.3, "mean_absolute_difference_in_changes_between_members_as_percent_of_their_mean_size": 7.1}, "r²SCAN-D4 against ωB97M-V": {"on_each_member's_sign": {"agree": 26, "disagree": 0}, "on_each_pair's_order": {"agree": 314, "disagree": 3, "too_close_to_tell": 8}, "mean_difference": -0.108, "mean_absolute_difference_as_percent_of_the_mean_size": 1.5, "mean_absolute_difference_in_changes_between_members_as_percent_of_their_mean_size": 10.4}, "B2GP-PLYP-D3(BJ) against ωB97M-V": {"on_each_member's_sign": {"agree": 26, "disagree": 0}, "on_each_pair's_order": {"agree": 316, "disagree": 1, "too_close_to_tell": 8}, "mean_difference": 0.0215, "mean_absolute_difference_as_percent_of_the_mean_size": 0.6, "mean_absolute_difference_in_changes_between_members_as_percent_of_their_mean_size": 5.2}, "CCSD(T) against ωB97M-V": {"on_each_member's_sign": {"agree": 13, "disagree": 0}, "on_each_pair's_order": {"agree": 76, "disagree": 1, "too_close_to_tell": 1}, "mean_difference": 0.116, "mean_absolute_difference_as_percent_of_the_mean_size": 1.1, "mean_absolute_difference_in_changes_between_members_as_percent_of_their_mean_size": 3.6}}}, {"quantity": "the threshold at 0 K of dissociative attachment, with the electron on what remains, in eV", "methods_and_checks": ["A threshold is the least energy that an electron has to bring for the parts at rest, with no barrier or resonance calculated, and a negative one means that the step gives out energy. Single points in PySCF, in a triple-zeta basis with diffuse functions (quadruple zeta for CCSD(T)), on ωB97X-D3(BJ) structures, with a shared spin–orbit shift and, unless the value is vertical, zero-point energy. A member may never have been made. Each ion has the lowest form that any start reached. Other isomers weren't searched for, and may lie lower. Thresholds of attachment aren't checked against measurements."], "members": [{"member": "e⁻ + GaCp3 → GaCp2⁻ (rearranged) + Cp (X = Cp)", "note": "GaCp2⁻ has 1 stretched or broken Ga–C bond (2.86 Å). So this value isn't comparable with an intact ion's.", "ωB97M-V": -0.26, "PBE0-D3(BJ)": -0.17, "r²SCAN-D4": -0.1, "B2GP-PLYP-D3(BJ)": -0.1}, {"member": "e⁻ + Ga(allyl)3 → Ga(allyl)2⁻ + allyl (X = allyl, allyl)", "ωB97M-V": 0.84, "PBE0-D3(BJ)": 0.75, "r²SCAN-D4": 0.54, "B2GP-PLYP-D3(BJ)": 0.89}, {"member": "e⁻ + GaH3 → GaH2⁻ + H (X = H)", "ωB97M-V": 2.22, "PBE0-D3(BJ)": 2.16, "r²SCAN-D4": 2.21, "B2GP-PLYP-D3(BJ)": 2.28, "CCSD(T)": 2.25}, {"member": "e⁻ + GaMe3 → GaMe2⁻ + CH3 (X = Me)", "ωB97M-V": 2.25, "PBE0-D3(BJ)": 2.24, "r²SCAN-D4": 2.09, "B2GP-PLYP-D3(BJ)": 2.24, "CCSD(T)": 2.22}, {"member": "e⁻ + GaEt3 → GaEt2⁻ + C2H5 (X = Et)", "ωB97M-V": 1.94, "PBE0-D3(BJ)": 1.91, "r²SCAN-D4": 1.75, "B2GP-PLYP-D3(BJ)": 1.96, "CCSD(T)": 1.94}, {"member": "e⁻ + Ga(iPr)3 → Ga(iPr)2⁻ + iPr (X = iPr, isopropyl)", "ωB97M-V": 1.63, "PBE0-D3(BJ)": 1.59, "r²SCAN-D4": 1.42, "B2GP-PLYP-D3(BJ)": 1.69}, {"member": "e⁻ + Ga(tBu)3 → Ga(tBu)2⁻ + tBu (X = tBu, tert-butyl)", "ωB97M-V": 1.37, "PBE0-D3(BJ)": 1.27, "r²SCAN-D4": 1.11, "B2GP-PLYP-D3(BJ)": 1.44}, {"member": "e⁻ + Ga(CF3)3 → Ga(CF3)2⁻ + CF3 (X = CF3, trifluoromethyl)", "ωB97M-V": 0.13, "PBE0-D3(BJ)": 0.13, "r²SCAN-D4": 0.05, "B2GP-PLYP-D3(BJ)": 0.11}, {"member": "e⁻ + Ga(vinyl)3 → Ga(vinyl)2⁻ + C2H3 (X = vinyl, vinyl)", "ωB97M-V": 2.33, "PBE0-D3(BJ)": 2.33, "r²SCAN-D4": 2.19, "B2GP-PLYP-D3(BJ)": 2.43, "CCSD(T)": 2.37}, {"member": "e⁻ + Ga(SiH3)3 → Ga(SiH3)2⁻ + SiH3 (X = SiH3, silyl)", "ωB97M-V": 0.91, "PBE0-D3(BJ)": 0.9, "r²SCAN-D4": 0.83, "B2GP-PLYP-D3(BJ)": 1.01, "CCSD(T)": 0.91}, {"member": "e⁻ + GaF3 → GaF2⁻ + F (X = F)", "ωB97M-V": 2.14, "PBE0-D3(BJ)": 2.16, "r²SCAN-D4": 2.27, "B2GP-PLYP-D3(BJ)": 2.3, "CCSD(T)": 2.35}, {"member": "e⁻ + GaBr3 → GaBr2⁻ + Br (X = Br)", "ωB97M-V": 0.23, "PBE0-D3(BJ)": 0.41, "r²SCAN-D4": 0.47, "B2GP-PLYP-D3(BJ)": 0.41, "CCSD(T)": 0.35}, {"member": "e⁻ + GaI3 → GaI2⁻ + I (X = I)", "ωB97M-V": -0.54, "PBE0-D3(BJ)": -0.3, "r²SCAN-D4": -0.29, "B2GP-PLYP-D3(BJ)": -0.27, "CCSD(T)": -0.42}, {"member": "e⁻ + Ga(NCO)3 → Ga(NCO)2⁻ + NCO (X = NCO, isocyanato)", "ωB97M-V": 0.96, "PBE0-D3(BJ)": 1.05, "r²SCAN-D4": 0.98, "B2GP-PLYP-D3(BJ)": 1.18}, {"member": "e⁻ + Ga(NH2)3 → Ga(NH2)2⁻ + NH2 (X = NH2, amido)", "ωB97M-V": 2.35, "PBE0-D3(BJ)": 2.33, "r²SCAN-D4": 2.21, "B2GP-PLYP-D3(BJ)": 2.4, "CCSD(T)": 2.39}, {"member": "e⁻ + Ga(NHMe)3 → Ga(NHMe)2⁻ + NHMe (X = NHMe, methylamido)", "ωB97M-V": 1.9, "PBE0-D3(BJ)": 1.87, "r²SCAN-D4": 1.71, "B2GP-PLYP-D3(BJ)": 2.03, "CCSD(T)": 2.02}, {"member": "e⁻ + Ga(NMe2)3 → Ga(NMe2)2⁻ + NMe2 (X = NMe2, dimethylamido)", "ωB97M-V": 1.49, "PBE0-D3(BJ)": 1.44, "r²SCAN-D4": 1.28, "B2GP-PLYP-D3(BJ)": 1.64}, {"member": "e⁻ + Ga(NEtMe)3 → Ga(NEtMe)2⁻ + NEtMe (X = NEtMe, ethylmethylamido)", "ωB97M-V": 1.43, "PBE0-D3(BJ)": 1.39, "r²SCAN-D4": 1.22, "B2GP-PLYP-D3(BJ)": 1.59}, {"member": "e⁻ + Ga(NEt2)3 → Ga(NEt2)2⁻ + NEt2 (X = NEt2, diethylamido)", "ωB97M-V": 1.53, "PBE0-D3(BJ)": 1.48, "r²SCAN-D4": 1.32, "B2GP-PLYP-D3(BJ)": 1.7}, {"member": "e⁻ + Ga(OH)3 → Ga(OH)2⁻ + OH (X = OH, hydroxo)", "ωB97M-V": 2.2, "PBE0-D3(BJ)": 2.22, "r²SCAN-D4": 2.2, "B2GP-PLYP-D3(BJ)": 2.33, "CCSD(T)": 2.35}, {"member": "e⁻ + Ga(OMe)3 → Ga(OMe)2⁻ + OCH3 (X = OMe, methoxo)", "ωB97M-V": 1.38, "PBE0-D3(BJ)": 1.34, "r²SCAN-D4": 1.31, "B2GP-PLYP-D3(BJ)": 1.62, "CCSD(T)": 1.65}, {"member": "e⁻ + Ga(OEt)3 → Ga(OEt)2⁻ + OEt (X = OEt, ethoxo)", "note": "OEt keeps 1 imaginary mode, of up to 64i cm⁻¹, which pushing the atoms that way didn't remove.", "ωB97M-V": 1.38, "PBE0-D3(BJ)": 1.34, "r²SCAN-D4": 1.31, "B2GP-PLYP-D3(BJ)": 1.63}, {"member": "e⁻ + Ga(SMe)3 → Ga(SMe)2⁻ + SMe (X = SMe, methanethiolato)", "ωB97M-V": 1.06, "PBE0-D3(BJ)": 1.13, "r²SCAN-D4": 1.12, "B2GP-PLYP-D3(BJ)": 1.16, "CCSD(T)": 1.13}, {"member": "e⁻ + Ga(O2CH)3 → Ga(O2CH)2⁻ (rearranged) + O2CH (X = O2CH, formato)", "note": "Ga(O2CH)2⁻ has 2 stretched or broken Ga–O bonds (2.82, 2.83 Å). So this value isn't comparable with an intact ion's.", "ωB97M-V": 1.94, "PBE0-D3(BJ)": 1.78, "r²SCAN-D4": 1.8, "B2GP-PLYP-D3(BJ)": 2.15}, {"member": "e⁻ + Ga(OAc)3 → Ga(OAc)2⁻ (rearranged) + OAc (X = OAc, acetato)", "note": "Ga(OAc)2⁻ has 1 stretched or broken Ga–O bond (4.12 Å). So this value isn't comparable with an intact ion's.", "ωB97M-V": 2.29, "PBE0-D3(BJ)": 2.1, "r²SCAN-D4": 2.09, "B2GP-PLYP-D3(BJ)": 2.33}, {"member": "e⁻ + Ga(acac)3 → Ga(acac)2⁻ (rearranged) + acac (X = acac, acetylacetonato)", "note": "Ga(acac)2⁻ has 1 stretched or broken Ga–O bond (6.27 Å). So this value isn't comparable with an intact ion's.", "ωB97M-V": 2.3, "PBE0-D3(BJ)": 2.32, "r²SCAN-D4": 2.45, "B2GP-PLYP-D3(BJ)": 2.66}], "agreement": {"margin": 0.05, "all methods": {"on_each_member's_sign": {"agree": 25, "disagree": 0, "too_close_to_tell": 1}, "on_each_pair's_order": {"agree": 284, "disagree": 12, "too_close_to_tell": 29}}, "PBE0-D3(BJ) against ωB97M-V": {"on_each_member's_sign": {"agree": 26, "disagree": 0}, "on_each_pair's_order": {"agree": 300, "disagree": 3, "too_close_to_tell": 22}, "mean_difference": -0.00885, "mean_absolute_difference_as_percent_of_the_mean_size": 4.3, "mean_absolute_difference_in_changes_between_members_as_percent_of_their_mean_size": 10.5}, "r²SCAN-D4 against ωB97M-V": {"on_each_member's_sign": {"agree": 25, "disagree": 0, "too_close_to_tell": 1}, "on_each_pair's_order": {"agree": 288, "disagree": 8, "too_close_to_tell": 29}, "mean_difference": -0.0715, "mean_absolute_difference_as_percent_of_the_mean_size": 9.9, "mean_absolute_difference_in_changes_between_members_as_percent_of_their_mean_size": 19.1}, "B2GP-PLYP-D3(BJ) against ωB97M-V": {"on_each_member's_sign": {"agree": 26, "disagree": 0}, "on_each_pair's_order": {"agree": 293, "disagree": 1, "too_close_to_tell": 31}, "mean_difference": 0.131, "mean_absolute_difference_as_percent_of_the_mean_size": 8.9, "mean_absolute_difference_in_changes_between_members_as_percent_of_their_mean_size": 11.4}, "CCSD(T) against ωB97M-V": {"on_each_member's_sign": {"agree": 13, "disagree": 0}, "on_each_pair's_order": {"agree": 66, "disagree": 2, "too_close_to_tell": 10}, "mean_difference": 0.0877, "mean_absolute_difference_as_percent_of_the_mean_size": 5.6, "mean_absolute_difference_in_changes_between_members_as_percent_of_their_mean_size": 10.3}}}]}